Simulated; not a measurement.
{"material": "amorphous Al₀.₆Er₀.₄O₁.₅ on Si", "family": "amorphous insulators on silicon, germanium and other cubic channels", "design": {"channel": "Si", "host": "Al", "guest": "Er", "share": 0.4, "nitrogen": 0}, "what": "one periodic stack of amorphous Al₀.₆Er₀.₄O₁.₅ and Si(001), with two interfaces", "formula": "Al30Er20O91Si88", "method": "A stack is periodic, with two abrupt interfaces on Si(001), and has no native oxide, interlayer, hydrogen or fixed charge. The insulator has just enough extra anions to take the electrons of the faces' cut bonds. The insulator was melted and quenched between the faces by the learned potential PET-MAD, with every mass set to 25 u, under restraints that keep the channel whole, its back bonds free of anions, the anions apart and the film unpolarised. Then r²SCAN relaxed it for up to about eight steps at one k-point, with the channel's inner planes held, and lined up the two sides by the potentials at their atoms. The insulator's edges are medians over 6 cells of the glass alone, which PET-MAD quenched and r²SCAN relaxed. They are from PBE0 with 1/ε∞ of exact exchange, in one snapshot of PET-MAD's zero-point and 300 K vibrations. The channel's edges are HSE06's at r²SCAN's lattice, with the valence edge raised as spin–orbit coupling raises r²SCAN's. The code is our DFT code, but for the channel's lattice and spin–orbit shift and the glass's ε∞, which are VASP's.", "check_against_measurements": {"summary": "This method failed its check, against internal photoemission from one group on 12 channels and photoemission from seven groups on silicon. Between channels, a change in the insulator's conduction edge over the channel's valence edge was 0.68 eV off (root mean square), where 0.5 was allowed and predicting no change gives 0.70. A change of insulator was 0.69 eV off for electrons, against 0.64, and 0.87 for holes, against 0.92. Without silica, both were about twice as far off as predicting no change. Against internal photoemission, the conduction edges of insulators other than silica lay 0.5 eV too low on silicon, on average, and 0.5 eV too high on germanium. Barriers for holes were 0.7 eV too high on average, and Al₂O₃'s and HfO₂'s on silicon 0.9 to 2.3 eV too high. Nine of the alloy channels weren't compared, SiGe among them. The channel's gap, which the barrier for electrons subtracts, is unchecked, as are the density, the permittivity and the bonds.", "properties": {}}, "known_limit": "Where our DFT code holds a lanthanide's 4f shell in the core, it uses pslibrary's PAW files with an added f projector. That projector was set by agreement with VASP, so a repeat in VASP isn't wholly independent.", "caveats": ["The potential feels no long-range field, and it sets where the ions near the interface end up, and so the interface's dipole. Melting eight pairs again in r²SCAN moved their mean barriers by up to 0.7 eV, and the standard errors leave that out.", "A stack has a gap if r²SCAN gives it over 0.3 eV at its one k-point. The others are averaged in, and the mean is unsound if they are the majority.", "The learned potential treated Er as Y. DFT has Er with its 4f shell in the core, so the edges leave out any 4f levels.", "By our own rule, a cell is partly crystallised if its cations' strongest Bragg peak is over half a perfect crystal's. Glassy ones have 0.15 to 0.4 of it, and some lie between.", "The hybrid's gaps of these glasses can miss those of real films by about 2 eV either way. Silica's is 9.9 eV against a measured 8.9 (Afanas'ev and Stesmans, 2000)."], "why_null": "On silicon, melts by this potential put the conduction edges of Al₂O₃, AlN and ZrO₂ 0.9 to 1.7 eV below those from internal photoemission, so such melts' barriers are left null where the cations are mostly Al or mostly Zr.", "against_photoemission": "This very pair wasn't compared. In the check's Al₂O₃ on Si, the insulator's conduction edge over the channel's valence edge is 1.37 eV below the median of 4 series of measurements (whose values span 0.6 eV), and the barrier for holes is 1.87 eV above the median of 6 series of measurements (whose values span 1.0 eV). This design may miss by another amount.", "this_stack": {"electron_barrier_ev": null, "hole_barrier_ev": null, "r2scan_gap_at_one_k_point_ev": 1.021}, "mean_of_all_stacks": {"electron_barrier_ev": null, "hole_barrier_ev": null, "percent_with_a_gap": 90.0}, "partly_crystallised": false, "strongest_bragg_peak_of_the_cations": 0.262, "mean_atom_of_the_channel_faces": {"bonds_to_insulator_anions": 2.0, "bonds_to_insulator_cations": 0.0, "bonds_along_the_face": 0.0, "share_with_under_four_bonds": 0.0}, "largest_force_left_ev_angstrom": 0.085, "quench_ps": 13.8, "structure_from_learned_potential": {"lattice_angstrom": [[10.88, 0.0, 0.0], [0.0, 10.88, 0.0], [0.0, 0.0, 31.179]], "sites_fractional": [["Si", 0.9754, 0.9875, 0.4471], ["Si", 0.2722, 0.2717, 0.4415], ["Si", 0.0185, 0.5294, 0.4393], ["Si", 0.2358, 0.7265, 0.4426], ["Si", 0.5191, 0.0014, 0.4326], ["Si", 0.706, 0.2269, 0.4413], ["Si", 0.4787, 0.4855, 0.4394], ["Si", 0.7747, 0.7782, 0.4319], ["Si", 0.1238, 0.3764, 0.3976], ["Si", 0.3721, 0.1234, 0.396], ["Si", 0.1253, 0.8794, 0.4009], ["Si", 0.3733, 0.6263, 0.3945], ["Si", 0.6178, 0.3745, 0.3945], ["Si", 0.87, 0.1286, 0.4], ["Si", 0.6332, 0.8774, 0.3874], ["Si", 0.8812, 0.6294, 0.3922], ["Si", 0.9975, 0.251, 0.3531], ["Si", 0.2474, 0.998, 0.3522], ["Si", 0.0061, 0.7565, 0.3504], ["Si", 0.2487, 0.499, 0.3505], ["Si", 0.4966, 0.2485, 0.3498], ["Si", 0.757, 0.0089, 0.3485], ["Si", 0.4987, 0.7487, 0.3493], ["Si", 0.7507, 0.4991, 0.351], ["Si", 0.125, 0.125, 0.3053], ["Si", 0.375, 0.375, 0.3053], ["Si", 0.125, 0.625, 0.3053], ["Si", 0.375, 0.875, 0.3053], ["Si", 0.625, 0.125, 0.3053], ["Si", 0.875, 0.375, 0.3053], ["Si", 0.625, 0.625, 0.3053], ["Si", 0.875, 0.875, 0.3053], ["Si", 0.0, 0.0, 0.2617], ["Si", 0.25, 0.25, 0.2617], ["Si", 0.0, 0.5, 0.2617], ["Si", 0.25, 0.75, 0.2617], ["Si", 0.5, 0.0, 0.2617], ["Si", 0.75, 0.25, 0.2617], ["Si", 0.5, 0.5, 0.2617], ["Si", 0.75, 0.75, 0.2617], ["Si", 0.125, 0.375, 0.2181], ["Si", 0.375, 0.125, 0.2181], ["Si", 0.125, 0.875, 0.2181], ["Si", 0.375, 0.625, 0.2181], ["Si", 0.625, 0.375, 0.2181], ["Si", 0.875, 0.125, 0.2181], ["Si", 0.625, 0.875, 0.2181], ["Si", 0.875, 0.625, 0.2181], ["Si", 0.0, 0.25, 0.1745], ["Si", 0.25, 0.0, 0.1745], ["Si", 0.0, 0.75, 0.1745], ["Si", 0.25, 0.5, 0.1745], ["Si", 0.5, 0.25, 0.1745], ["Si", 0.75, 0.0, 0.1745], ["Si", 0.5, 0.75, 0.1745], ["Si", 0.75, 0.5, 0.1745], ["Si", 0.125, 0.125, 0.1309], ["Si", 0.375, 0.375, 0.1309], ["Si", 0.125, 0.625, 0.1309], ["Si", 0.375, 0.875, 0.1309], ["Si", 0.625, 0.125, 0.1309], ["Si", 0.875, 0.375, 0.1309], ["Si", 0.625, 0.625, 0.1309], ["Si", 0.875, 0.875, 0.1309], ["Si", 0.0038, 0.0028, 0.0877], ["Si", 0.2486, 0.2491, 0.0863], ["Si", 0.0039, 0.5019, 0.0879], ["Si", 0.2498, 0.7488, 0.0865], ["Si", 0.5021, 0.0006, 0.0867], ["Si", 0.7464, 0.2526, 0.0857], ["Si", 0.5033, 0.4984, 0.0852], ["Si", 0.7495, 0.7475, 0.0884], ["Si", 0.1276, 0.3817, 0.0427], ["Si", 0.3763, 0.1253, 0.0426], ["Si", 0.1321, 0.8834, 0.0437], ["Si", 0.3782, 0.6267, 0.0424], ["Si", 0.6243, 0.3739, 0.0375], ["Si", 0.8798, 0.1288, 0.0449], ["Si", 0.6289, 0.8715, 0.0445], ["Si", 0.8827, 0.6313, 0.0456], ["Si", 0.9788, 0.2782, 0.0019], ["Si", 0.2753, 0.9835, 0.9968], ["Si", 0.9867, 0.7799, 0.003], ["Si", 0.2784, 0.4808, 0.9987], ["Si", 0.4751, 0.258, 0.9938], ["Si", 0.7756, 0.9808, 0.0049], ["Si", 0.4822, 0.7726, 0.9996], ["Si", 0.7786, 0.4928, 0.0019], ["O", 0.2248, 0.0352, 0.9509], ["O", 0.0458, 0.2384, 0.9566], ["Er", 0.8322, 0.8419, 0.8389], ["O", 0.971, 0.897, 0.768], ["Al", 0.6296, 0.0298, 0.6921], ["O", 0.0068, 0.0407, 0.4945], ["O", 0.5716, 0.4441, 0.8042], ["Al", 0.6921, 0.7622, 0.5246], ["O", 0.3682, 0.4121, 0.7469], ["O", 0.9099, 0.5837, 0.7422], ["O", 0.0622, 0.4085, 0.8058], ["O", 0.7132, 0.2609, 0.8577], ["Al", 0.5771, 0.0264, 0.5167], ["O", 0.6874, 0.719, 0.8026], ["O", 0.6361, 0.9414, 0.7395], ["Al", 0.7161, 0.2538, 0.6788], ["Al", 0.776, 0.7142, 0.674], ["O", 0.2524, 0.4528, 0.5581], ["Er", 0.4806, 0.5592, 0.6884], ["O", 0.8685, 0.3705, 0.7559], ["Er", 0.0443, 0.5885, 0.6805], ["Al", 0.2073, 0.4002, 0.7748], ["Al", 0.8556, 0.1778, 0.852], ["O", 0.0351, 0.1388, 0.7298], ["O", 0.717, 0.8122, 0.8987], ["Er", 0.943, 0.9815, 0.7018], ["Al", 0.5949, 0.767, 0.758], ["O", 0.5094, 0.5313, 0.4869], ["Al", 0.9281, 0.497, 0.7926], ["Al", 0.1359, 0.5116, 0.5917], ["O", 0.1586, 0.106, 0.8624], ["Al", 0.2458, 0.0423, 0.6778], ["Er", 0.1204, 0.0412, 0.7891], ["O", 0.8852, 0.3193, 0.6791], ["O", 0.5342, 0.1632, 0.7935], ["O", 0.335, 0.2119, 0.577], ["O", 0.6141, 0.1042, 0.4596], ["O", 0.8881, 0.8878, 0.9866], ["O", 0.6959, 0.7284, 0.471], ["Er", 0.7047, 0.5491, 0.6025], ["Al", 0.6468, 0.5779, 0.8301], ["Er", 0.3972, 0.8169, 0.8499], ["O", 0.5175, 0.5925, 0.6194], ["Al", 0.9834, 0.2889, 0.7263], ["Er", 0.7313, 0.0465, 0.5956], ["Al", 0.6639, 0.3113, 0.5372], ["O", 0.648, 0.5618, 0.8869], ["O", 0.0201, 0.86, 0.8695], ["O", 0.22, 0.2383, 0.7911], ["O", 0.1978, 0.6713, 0.8815], ["Al", 0.319, 0.0522, 0.5786], ["O", 0.5526, 0.4012, 0.5662], ["Al", 0.9862, 0.7361, 0.7538], ["Al", 0.5716, 0.2927, 0.8299], ["O", 0.3758, 0.3722, 0.9851], ["Al", 0.8097, 0.4623, 0.7103], ["O", 0.1319, 0.6484, 0.622], ["O", 0.2677, 0.2015, 0.6809], ["O", 0.5388, 0.7404, 0.5425], ["O", 0.5579, 0.1782, 0.6956], ["O", 0.9141, 0.7776, 0.694], ["O", 0.1948, 0.3351, 0.884], ["O", 0.4575, 0.6551, 0.7546], ["O", 0.7794, 0.0946, 0.6856], ["Al", 0.2306, 0.2945, 0.5423], ["Er", 0.4838, 0.2819, 0.6184], ["O", 0.4657, 0.6258, 0.8402], ["O", 0.9449, 0.4864, 0.4815], ["O", 0.4871, 0.1877, 0.9486], ["O", 0.1156, 0.9513, 0.668], ["O", 0.9201, 0.0988, 0.5861], ["Er", 0.6531, 0.0153, 0.9022], ["O", 0.294, 0.0091, 0.7323], ["Al", 0.2248, 0.3532, 0.6727], ["O", 0.1117, 0.4071, 0.6366], ["O", 0.81, 0.514, 0.8311], ["O", 0.3038, 0.762, 0.4874], ["Er", 0.3392, 0.4851, 0.8782], ["O", 0.6547, 0.6948, 0.7105], ["Al", 0.1149, 0.6193, 0.9276], ["O", 0.7047, 0.9952, 0.8286], ["O", 0.7013, 0.0417, 0.9668], ["O", 0.9551, 0.2937, 0.8781], ["Er", 0.3958, 0.2085, 0.7416], ["Er", 0.1876, 0.8375, 0.6123], ["Al", 0.0636, 0.3498, 0.9157], ["O", 0.5336, 0.7167, 0.9548], ["O", 0.1247, 0.393, 0.7202], ["O", 0.694, 0.2467, 0.623], ["O", 0.0844, 0.2436, 0.5577], ["O", 0.1329, 0.7014, 0.73], ["O", 0.2415, 0.2358, 0.4907], ["Al", 0.8815, 0.511, 0.5307], ["Er", 0.5011, 0.8031, 0.6185], ["O", 0.3689, 0.4109, 0.657], ["Er", 0.8107, 0.4423, 0.8954], ["O", 0.3777, 0.376, 0.4472], ["O", 0.7127, 0.7472, 0.6242], ["O", 0.6607, 0.4083, 0.6954], ["O", 0.128, 0.6251, 0.4553], ["Al", 0.4072, 0.8331, 0.5229], ["O", 0.7217, 0.2999, 0.4856], ["O", 0.8749, 0.8755, 0.4531], ["O", 0.9971, 0.6794, 0.8096], ["O", 0.4556, 0.9899, 0.8798], ["O", 0.4468, 0.3108, 0.8658], ["O", 0.3828, 0.7482, 0.6761], ["O", 0.7829, 0.6358, 0.5447], ["O", 0.5994, 0.9677, 0.6427], ["O", 0.282, 0.5012, 0.8123], ["O", 0.3313, 0.9912, 0.6317], ["O", 0.2252, 0.8393, 0.812], ["Al", 0.0965, 0.2641, 0.8368], ["O", 0.8695, 0.377, 0.9853], ["O", 0.7534, 0.5688, 0.9571], ["O", 0.3333, 0.7661, 0.5728], ["O", 0.695, 0.9254, 0.5382], ["O", 0.4407, 0.9793, 0.5515], ["O", 0.7952, 0.3901, 0.5588], ["O", 0.8579, 0.0565, 0.8896], ["O", 0.9902, 0.4961, 0.5718], ["Al", 0.1119, 0.7529, 0.8413], ["Er", 0.9382, 0.3056, 0.6026], ["Er", 0.429, 0.5631, 0.5481], ["O", 0.6173, 0.1571, 0.549], ["O", 0.0065, 0.5009, 0.9184], ["Al", 0.4293, 0.5261, 0.789], ["Al", 0.5879, 0.0066, 0.791], ["Er", 0.0449, 0.0167, 0.9112], ["O", 0.8367, 0.5594, 0.6626], ["Er", 0.345, 0.1525, 0.8972], ["O", 0.4842, 0.8747, 0.7906], ["O", 0.4883, 0.9307, 0.4787], ["O", 0.973, 0.1608, 0.8137], ["O", 0.3789, 0.8766, 0.9868], ["Al", 0.6641, 0.6786, 0.9255], ["O", 0.2367, 0.5309, 0.9508], ["Al", 0.0421, 0.0873, 0.5467], ["O", 0.0545, 0.7312, 0.9602], ["O", 0.1691, 0.9979, 0.5659], ["Er", 0.3078, 0.8006, 0.7384]]}, "structure_after_r2scan": {"lattice_angstrom": [[10.88, 0.0, 0.0], [0.0, 10.88, 0.0], [0.0, 0.0, 31.179]], "sites_fractional": [["Si", 0.9759, 0.984, 0.4458], ["Si", 0.2719, 0.2684, 0.4398], ["Si", 0.0173, 0.5269, 0.4378], ["Si", 0.2331, 0.7254, 0.4406], ["Si", 0.5189, 0.9997, 0.432], ["Si", 0.7057, 0.2247, 0.4407], ["Si", 0.4775, 0.4837, 0.4386], ["Si", 0.7738, 0.7755, 0.431], ["Si", 0.1224, 0.3736, 0.3972], ["Si", 0.3714, 0.1203, 0.3954], ["Si", 0.1241, 0.8786, 0.4001], ["Si", 0.3737, 0.6259, 0.3943], ["Si", 0.6189, 0.3737, 0.3947], ["Si", 0.8705, 0.1279, 0.4004], ["Si", 0.632, 0.8751, 0.3871], ["Si", 0.8801, 0.6274, 0.3915], ["Si", 0.9967, 0.2497, 0.3524], ["Si", 0.2466, 0.9966, 0.3513], ["Si", 0.005, 0.7555, 0.3499], ["Si", 0.2484, 0.498, 0.3504], ["Si", 0.4969, 0.2479, 0.3498], ["Si", 0.7563, 0.0081, 0.3486], ["Si", 0.4977, 0.7477, 0.3488], ["Si", 0.7501, 0.4979, 0.3504], ["Si", 0.125, 0.125, 0.3053], ["Si", 0.375, 0.375, 0.3053], ["Si", 0.125, 0.625, 0.3053], ["Si", 0.375, 0.875, 0.3053], ["Si", 0.625, 0.125, 0.3053], ["Si", 0.875, 0.375, 0.3053], ["Si", 0.625, 0.625, 0.3053], ["Si", 0.875, 0.875, 0.3053], ["Si", 0.0, 0.0, 0.2617], ["Si", 0.25, 0.25, 0.2617], ["Si", 0.0, 0.5, 0.2617], ["Si", 0.25, 0.75, 0.2617], ["Si", 0.5, 0.0, 0.2617], ["Si", 0.75, 0.25, 0.2617], ["Si", 0.5, 0.5, 0.2617], ["Si", 0.75, 0.75, 0.2617], ["Si", 0.125, 0.375, 0.2181], ["Si", 0.375, 0.125, 0.2181], ["Si", 0.125, 0.875, 0.2181], ["Si", 0.375, 0.625, 0.2181], ["Si", 0.625, 0.375, 0.2181], ["Si", 0.875, 0.125, 0.2181], ["Si", 0.625, 0.875, 0.2181], ["Si", 0.875, 0.625, 0.2181], ["Si", 0.0, 0.25, 0.1745], ["Si", 0.25, 0.0, 0.1745], ["Si", 0.0, 0.75, 0.1745], ["Si", 0.25, 0.5, 0.1745], ["Si", 0.5, 0.25, 0.1745], ["Si", 0.75, 0.0, 0.1745], ["Si", 0.5, 0.75, 0.1745], ["Si", 0.75, 0.5, 0.1745], ["Si", 0.125, 0.125, 0.1309], ["Si", 0.375, 0.375, 0.1309], ["Si", 0.125, 0.625, 0.1309], ["Si", 0.375, 0.875, 0.1309], ["Si", 0.625, 0.125, 0.1309], ["Si", 0.875, 0.375, 0.1309], ["Si", 0.625, 0.625, 0.1309], ["Si", 0.875, 0.875, 0.1309], ["Si", 0.0031, 0.0013, 0.0865], ["Si", 0.2482, 0.2483, 0.0859], ["Si", 0.003, 0.503, 0.087], ["Si", 0.2502, 0.7476, 0.0858], ["Si", 0.5015, 1.0, 0.0856], ["Si", 0.7467, 0.2508, 0.0848], ["Si", 0.5027, 0.4967, 0.0842], ["Si", 0.7498, 0.7469, 0.0871], ["Si", 0.1258, 0.38, 0.0419], ["Si", 0.3696, 0.1204, 0.041], ["Si", 0.1286, 0.8773, 0.0418], ["Si", 0.3762, 0.6241, 0.0405], ["Si", 0.6206, 0.368, 0.0357], ["Si", 0.8764, 0.1245, 0.0425], ["Si", 0.6282, 0.8702, 0.0425], ["Si", 0.8805, 0.6286, 0.0425], ["Si", 0.9788, 0.274, 0.0009], ["Si", 0.2708, 0.9752, 0.9943], ["Si", 0.9853, 0.7765, 0.9985], ["Si", 0.2746, 0.478, 0.9963], ["Si", 0.4652, 0.253, 0.992], ["Si", 0.7732, 0.9771, 0.0004], ["Si", 0.4819, 0.7694, 0.9975], ["Si", 0.777, 0.4843, 0.0], ["O", 0.2183, 0.0183, 0.9468], ["O", 0.0475, 0.2343, 0.956], ["Er", 0.8239, 0.8162, 0.8336], ["O", 0.972, 0.8829, 0.7652], ["Al", 0.6221, 0.0185, 0.6906], ["O", 0.0106, 0.0318, 0.4939], ["O", 0.5642, 0.4245, 0.8016], ["Al", 0.6908, 0.7506, 0.5245], ["O", 0.3592, 0.3885, 0.7446], ["O", 0.9054, 0.5646, 0.7376], ["O", 0.0546, 0.3894, 0.8024], ["O", 0.7086, 0.2445, 0.8545], ["Al", 0.5738, 0.0143, 0.5177], ["O", 0.6795, 0.6957, 0.7977], ["O", 0.6195, 0.9244, 0.7367], ["Al", 0.712, 0.2412, 0.6775], ["Al", 0.7671, 0.7025, 0.673], ["O", 0.2564, 0.4404, 0.558], ["Er", 0.4728, 0.55, 0.6843], ["O", 0.8576, 0.356, 0.7544], ["Er", 0.0392, 0.5587, 0.6783], ["Al", 0.2014, 0.3796, 0.7734], ["Al", 0.8521, 0.1634, 0.8515], ["O", 0.0301, 0.1251, 0.7289], ["O", 0.7173, 0.7859, 0.8929], ["Er", 0.9379, 0.9713, 0.7015], ["Al", 0.5812, 0.7481, 0.7553], ["O", 0.5024, 0.5225, 0.4877], ["Al", 0.9224, 0.4844, 0.7906], ["Al", 0.1375, 0.497, 0.591], ["O", 0.1508, 0.0823, 0.8603], ["Al", 0.238, 0.0282, 0.678], ["Er", 0.1119, 0.0243, 0.7885], ["O", 0.8846, 0.3099, 0.6773], ["O", 0.5258, 0.1421, 0.7916], ["O", 0.3382, 0.1962, 0.5772], ["O", 0.6146, 0.1016, 0.4575], ["O", 0.8892, 0.8869, 0.9813], ["O", 0.6976, 0.7231, 0.4706], ["Er", 0.7052, 0.5382, 0.6021], ["Al", 0.6384, 0.5586, 0.8283], ["Er", 0.3843, 0.7946, 0.8467], ["O", 0.5181, 0.5848, 0.6178], ["Al", 0.9765, 0.2751, 0.7267], ["Er", 0.7294, 0.0383, 0.5944], ["Al", 0.6636, 0.3005, 0.5381], ["O", 0.6376, 0.54, 0.885], ["O", 0.0116, 0.8402, 0.862], ["O", 0.2133, 0.2179, 0.7893], ["O", 0.1921, 0.6565, 0.8763], ["Al", 0.3161, 0.0361, 0.5803], ["O", 0.5531, 0.3902, 0.5677], ["Al", 0.9777, 0.7224, 0.7476], ["Al", 0.5649, 0.2727, 0.8281], ["O", 0.3741, 0.3727, 0.9815], ["Al", 0.8046, 0.4484, 0.7079], ["O", 0.1273, 0.6316, 0.6221], ["O", 0.2651, 0.1865, 0.6807], ["O", 0.5369, 0.7296, 0.5416], ["O", 0.5478, 0.1664, 0.6929], ["O", 0.896, 0.7719, 0.696], ["O", 0.1869, 0.3185, 0.8806], ["O", 0.4422, 0.6355, 0.7503], ["O", 0.7732, 0.0841, 0.6869], ["Al", 0.2346, 0.2815, 0.5425], ["Er", 0.4844, 0.2675, 0.6188], ["O", 0.4589, 0.6085, 0.8364], ["O", 0.9428, 0.4833, 0.4801], ["O", 0.4683, 0.1801, 0.9467], ["O", 0.1078, 0.9378, 0.6672], ["O", 0.9175, 0.0897, 0.5849], ["Er", 0.6524, 0.9798, 0.8976], ["O", 0.2853, 0.9914, 0.7319], ["Al", 0.2259, 0.3385, 0.6726], ["O", 0.1129, 0.391, 0.6355], ["O", 0.8053, 0.5017, 0.8301], ["O", 0.2997, 0.7627, 0.4854], ["Er", 0.333, 0.4597, 0.8759], ["O", 0.6382, 0.6793, 0.7063], ["Al", 0.1096, 0.6109, 0.9238], ["O", 0.6954, 0.964, 0.8251], ["O", 0.6977, 0.027, 0.9602], ["O", 0.948, 0.28, 0.8771], ["Er", 0.3874, 0.1881, 0.7413], ["Er", 0.1975, 0.8148, 0.6167], ["Al", 0.0585, 0.3396, 0.9139], ["O", 0.5354, 0.7149, 0.9523], ["O", 0.1196, 0.3794, 0.7184], ["O", 0.6907, 0.2293, 0.6218], ["O", 0.0891, 0.2278, 0.5581], ["O", 0.1244, 0.6855, 0.7233], ["O", 0.2469, 0.2329, 0.4897], ["Al", 0.8812, 0.4981, 0.53], ["Er", 0.5038, 0.7921, 0.6163], ["O", 0.3679, 0.398, 0.6544], ["Er", 0.8059, 0.4284, 0.8939], ["O", 0.3757, 0.3742, 0.4428], ["O", 0.7098, 0.7355, 0.6223], ["O", 0.6564, 0.3974, 0.6908], ["O", 0.1258, 0.6238, 0.4533], ["Al", 0.4033, 0.821, 0.5227], ["O", 0.719, 0.2956, 0.486], ["O", 0.8735, 0.8737, 0.4515], ["O", 0.9894, 0.6586, 0.8033], ["O", 0.4508, 0.9678, 0.8755], ["O", 0.4365, 0.2893, 0.8624], ["O", 0.3684, 0.7368, 0.6711], ["O", 0.7804, 0.622, 0.5445], ["O", 0.5999, 0.9571, 0.6402], ["O", 0.2768, 0.4791, 0.8108], ["O", 0.3297, 0.9766, 0.6333], ["O", 0.2187, 0.8157, 0.8062], ["Al", 0.0905, 0.2456, 0.8356], ["O", 0.8693, 0.3709, 0.9824], ["O", 0.7509, 0.554, 0.9535], ["O", 0.3331, 0.7494, 0.5725], ["O", 0.693, 0.9144, 0.5386], ["O", 0.4388, 0.9639, 0.5527], ["O", 0.7955, 0.3781, 0.5598], ["O", 0.8546, 0.0342, 0.8855], ["O", 0.9935, 0.4776, 0.5698], ["Al", 0.1044, 0.7315, 0.8354], ["Er", 0.9412, 0.292, 0.6009], ["Er", 0.4309, 0.5507, 0.5494], ["O", 0.6155, 0.1459, 0.5483], ["O", 0.0014, 0.4924, 0.9131], ["Al", 0.4217, 0.5067, 0.7865], ["Al", 0.5751, 0.9841, 0.7895], ["Er", 0.0376, 0.9841, 0.9078], ["O", 0.833, 0.5497, 0.6602], ["Er", 0.3407, 0.1274, 0.896], ["O", 0.4719, 0.8509, 0.7882], ["O", 0.4868, 0.9286, 0.4782], ["O", 0.9669, 0.1461, 0.812], ["O", 0.378, 0.872, 0.9832], ["Al", 0.6585, 0.6591, 0.9229], ["O", 0.231, 0.5236, 0.9473], ["Al", 0.0439, 0.0715, 0.5473], ["O", 0.0507, 0.7329, 0.9534], ["O", 0.1673, 0.979, 0.5682], ["Er", 0.296, 0.784, 0.7358]]}, "definitions": "The barrier for holes is the channel's valence edge less the insulator's, and that for electrons is the insulator's conduction edge less the channel's. By our own rule, the glass's valence edge passes over one filled level for every 20 anions, which in oxides usually puts it 0.2 to 0.7 eV under the highest, and with nitrogen can put it further. Its conduction edge passes over up to as many empty levels that are spread over fewer than ten atoms.", "run_times": ["r²SCAN and HSE06 on the channel's crystal in our DFT code (8 atoms): 26 s on 16 vCPUs (Intel Xeon).", "melt, quench and vibrations of the glass with PET-MAD, 6 runs (110 atoms): 2,093 to 2,158 s each on 4 vCPUs (AMD EPYC).", "r²SCAN relaxation of the glass in our DFT code, 6 runs (110 atoms): 193 to 524 s each on 16 vCPUs (AMD EPYC, Intel Xeon).", "levels of the glass in our DFT code, once with HSE06 and twice with dielectric-dependent PBE0, 6 runs (110 atoms): 209 to 415 s each on 16 vCPUs (AMD EPYC, Intel Xeon).", "melt and quench of the insulator on the channel with PET-MAD, 10 runs (229 atoms): 560 to 1,399 s each on 16 vCPUs (AMD EPYC, Intel Xeon).", "r²SCAN relaxation of the stack in our DFT code, 10 runs (229 atoms): 101 to 388 s each on 16 vCPUs (AMD EPYC, Intel Xeon)."]}